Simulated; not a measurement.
{"formula": "MgAl2O4", "space_group": "Fd-3m", "property": "a dopant's or impurity's charge states, levels and formation energy", "of": {"defect": "Ce on Al's site"}, "series": ["Guests on Al's site in MgAl2O4 (Fd-3m)", "Ce on Al's site in different crystals"], "results": {"r²SCAN": {"method": {"name": "r²SCAN supercell at one k-point, searched from several starting structures in PBEsol, corrected for its size, and set against HSE06's band edges, with the energies of the states that are stable or nearly so from a larger supercell of 182 atoms", "program": "VASP 6.6.1 for the supercells and the alignment of the band edges, and our DFT code for the host's permittivities, gap in HSE06 and competing phases, with our own scripts for the search, the relaxations and the size correction", "known_error": "Levels of a 4f shell weren't checked against measurement. In r²SCAN, Eu's lay 1.1 and 2.9 eV nearer the valence band, in two crystals, than an empirical model of spectra puts them. Formation energies were checked only for 8 interstitial 3d metals in Si, and were 0.43 eV (16%) from measured ones on average, and mostly too low.", "formation_energies": "They are VASP's, all lowered by 0.04 eV, which is our DFT code's difference from it on single points at a charge of +1, each with its own elements. That is because VASP's PAW files here are lighter."}, "values": {"host_band_gap_in_HSE06_eV": 7.18, "stable_charges": [1, 0, -1], "transition_levels": [{"charges": "+1/0", "above_valence_band_eV": 4.18, "below_conduction_band_eV": 3.0}, {"charges": "0/-1", "above_valence_band_eV": 7.17, "below_conduction_band_eV": 0.02}], "formation_energy_with_fermi_level_at_valence_band_top_eV": {"+1": -1.38, "0": 2.8, "-1": 9.97, "-2": 17.61}, "formation_energy_with_fermi_level_in_mid_gap_eV": 2.21, "growth_for_these_energies": {"chemical_potentials_from_elements_at_0_K_eV": {"Ce": 0.0, "Al": 0.0}}, "unpaired_electrons": {"+1": 0, "0": 1, "-1": 2}}, "bader_charges": {"method": "Bader's partition of r²SCAN's density in our DFT code, on VASP's structures and spins, in units of e. They are usually much smaller than formal charges.", "by_the_cell's_charge": {"+1": {"guest": 2.31, "atom_that_it_replaces": 2.59, "nearest_neighbours": [{"element": "O", "count": 6, "mean_charge": -1.55, "in_the_perfect_crystal": -1.73}]}, "0": {"guest": 1.99, "atom_that_it_replaces": 2.59, "nearest_neighbours": [{"element": "O", "count": 6, "mean_charge": -1.63, "in_the_perfect_crystal": -1.73}]}, "−1": {"guest": 1.55, "atom_that_it_replaces": 2.59, "nearest_neighbours": [{"element": "O", "count": 6, "mean_charge": -1.68, "in_the_perfect_crystal": -1.73}]}}}, "second_code": {"method": "Our DFT code repeated the stable states in r²SCAN as single points on VASP's structures and spins, with its own PAW files and its own energies of the elements. It then searched each for a lower electronic state, with the spin free and the atoms held. The structures, the band edges, any change in a larger supercell and any hydrogen-like estimate are taken from the first calculation, so those aren't checked.", "levels_above_valence_band": {"(+1/0)": {"VASP_eV": 4.18, "dft_eV": 4.18, "difference_as_percent_of_the_gap": -0.1}, "(0/−1)": {"VASP_eV": 7.17, "dft_eV": 7.16, "difference_as_percent_of_the_gap": -0.1}}, "formation_energy_from_the_elements_in_mid_gap": {"VASP_eV": 2.24, "dft_eV": 2.21, "difference_as_percent": -1.6}, "search_by_charge": {"+1": "It found no state more than 0.05 eV lower.", "0": "It found no state more than 0.05 eV lower.", "−1": "It found no state more than 0.05 eV lower."}}, "g0w0": {"method": "Our DFT code ran G₀W₀ from r²SCAN, without spin–orbit coupling, on the host's own cell, with a k-mesh of 3×3×3, and on the defect's closed shells, with the supercell's 84 sites and one k-point. A closed shell's quasiparticle gives the level with the atoms held, and our own code corrects that for the cell's size, taking its charge as a point. VASP's energy of the relaxation that follows is added where an electron leaves, and subtracted where one arrives. A level that takes several electrons at once is the mean of its steps. These levels weren't converged in the cell's size or checked against measurements, and a d or f level can depend strongly on the functional from which G₀W₀ starts.", "host's_gap_eV": 8.76, "levels": {"(+1/0)": {"r²SCAN's_level_as_percent_of_HSE06's_gap": 58, "G₀W₀'s_level_above_its_valence_band_eV": 4.49, "as_percent_of_its_gap": 51, "steps": [{"from_charge": 1, "to_charge": 0, "G₀W₀'s_level_with_the_atoms_held_eV": 5.57, "r²SCAN's_relaxation_energy_eV": 1.06, "change_in_a_larger_supercell_eV": -0.02}]}}}}, "HSE06": {"method": {"name": "HSE06 supercell at one k-point, with the atoms relaxed from where r²SCAN left them after a search in PBEsol, and corrected for its size, with r²SCAN's changes of energy in a larger supercell of 182 atoms", "program": "Our DFT code, after the semilocal runs in VASP 6.6.1, with our own scripts for the search, the relaxations and the size correction", "known_error": "Levels of a 4f shell weren't checked against measurement. In r²SCAN, Eu's lay 1.1 and 2.9 eV nearer the valence band, in two crystals, than an empirical model of spectra puts them."}, "values": {"host_band_gap_eV": 7.18, "stable_charges": [1, 0, -1], "transition_levels": [{"charges": "+1/0", "above_valence_band_eV": 3.83, "below_conduction_band_eV": 3.35}, {"charges": "0/-1", "above_valence_band_eV": 7.09, "below_conduction_band_eV": 0.09}], "capture_of_a_carrier": {"charge_before": 0, "captures": "hole", "zero_phonon_line_eV": 3.83, "relaxation_energy_eV": 1.23, "mean_phonon_energy_meV": 79, "huang_rhys_factor": 15.5, "classical_barrier_to_nonradiative_capture_eV": 1.38, "emission_peak_if_radiative_eV": 2.6, "emission_width_at_300_K_eV": 0.77}}}, "DD-RSH-CAM": {"method": {"name": "DD-RSH-CAM supercell at one k-point, with the atoms relaxed from where r²SCAN left them after a search in PBEsol, and corrected for its size, with r²SCAN's changes of energy in a larger supercell of 182 atoms", "program": "Our DFT code, after the semilocal runs in VASP 6.6.1, with our own scripts for the search, the relaxations and the size correction", "known_error": "Levels of a 4f shell weren't checked against measurement. In r²SCAN, Eu's lay 1.1 and 2.9 eV nearer the valence band, in two crystals, than an empirical model of spectra puts them."}, "values": {"host_band_gap_eV": 9.23, "stable_charges": [1, 0, -1, -2], "transition_levels": [{"charges": "+1/0", "above_valence_band_eV": 5.2, "below_conduction_band_eV": 4.04}, {"charges": "0/-1", "above_valence_band_eV": 8.52, "below_conduction_band_eV": 0.72}, {"charges": "-1/-2", "above_valence_band_eV": 9.03, "below_conduction_band_eV": 0.21}], "capture_of_a_carrier": {"charge_before": 0, "captures": "hole", "zero_phonon_line_eV": 5.2, "relaxation_energy_eV": 1.41, "mean_phonon_energy_meV": 81, "huang_rhys_factor": 17.4, "classical_barrier_to_nonradiative_capture_eV": 2.56, "emission_peak_if_radiative_eV": 3.79, "emission_width_at_300_K_eV": 0.83}}}}, "formation_energy_from_the_elements_in_mid_gap": {"about": "The guest comes from its element at 0 K, and any atom that it replaces returns to its own, so no compound limits their chemical potentials. The Fermi level is in the middle of HSE06's gap, and each method has its own lowest charge there. The elements have r²SCAN's structures and magnetic orders in each method, but for weak moments and moves worth under 0.05 eV, and any change that r²SCAN found in a larger supercell is added in each. Unless it's noted otherwise, the r²SCAN and rev-vdW-DF2 values are VASP's, shifted by our DFT code's difference from it on single points in r²SCAN. The HSE06 value comes from the same code and supercells as its levels, with no dispersion forces. The rev-vdW-DF2 value comes from single points in VASP on r²SCAN's structures and spins, at each charge within 0.5 eV of the lowest in r²SCAN. HSE06's and rev-vdW-DF2's formation energies haven't been checked against measurements. HSE06's value rests on elemental Ce, and a hybrid is poorly suited to a metal with partly filled d bands.", "r²SCAN": {"program": "VASP, shifted towards our DFT code", "charge": 1, "energy_eV": 2.21}, "HSE06": {"program": "our DFT code", "charge": 1, "energy_eV": 1.7, "by_charge_with_fermi_level_at_valence_band_top_eV": {"+1": -1.89, "0": 1.94, "−1": 9.04}}, "rev-vdW-DF2": {"program": "VASP, shifted towards our DFT code", "charge": 1, "energy_eV": 2.4}, "agreement": {"on_the_sign": "they agree", "spread_eV": 0.7, "spread_as_percent_of_the_mean_size": 33}}, "explaining_quantities": {"about": "These are for the first supercell, and the charges that came out stable, except those whose energy is only an estimate. Each functional relaxes from the last one's structure, and stops once it's predicted to gain under 8 meV more (16 in r²SCAN, after its first step), so distances may be a few hundredths of an Å off its own minimum, or still the last one's. One k-point can split bonds that should be equal, by as much as 6% for a soft centre in a narrow gap, and so a splitting of that size doesn't show a real distortion. A guest's move off its site may be false too. Orbitals are Kohn–Sham ones at the supercell's one k-point, which misses the band edges, and count from that functional's own valence-band top with no correction for the cell's charge, so they aren't transition levels. The nearest atoms needn't all be bonded.", "host_band_edges_on_r²SCAN's_structure_with_the_mean_potentials_aligned": {"r²SCAN": {"valence_band_top_eV": 0.0, "conduction_band_bottom_eV": 6.2}, "HSE06": {"valence_band_top_eV": -0.86, "conduction_band_bottom_eV": 6.32}}, "host_static_permittivity_in_r²SCAN_principal_values": [8.0, 8.0, 8.0], "r²SCAN": {"moments_and_shares": "within VASP's atomic spheres", "nearest_atoms_of_the_replaced_atom_Å": {"O": [1.92, 1.92, 1.92, 1.92, 1.92, 1.92]}, "by_charge": {"+1": {"nearest_atoms_Å": {"O": [2.19, 2.19, 2.19, 2.19, 2.2, 2.2]}, "guest_off_its_site_Å": 0.0, "largest_move_of_a_host_atom_Å": 0.3, "the_cell's_moment_μB": 0, "highest_filled_orbital": {"eV": -0.09, "percent_on_the_guest": 14}, "lowest_empty_orbital": {"eV": 2.71, "percent_on_the_guest": 99}}, "0": {"nearest_atoms_Å": {"O": [2.27, 2.27, 2.28, 2.28, 2.29, 2.29]}, "guest_off_its_site_Å": 0.01, "largest_move_of_a_host_atom_Å": 0.4, "the_cell's_moment_μB": 1, "moment_on_the_guest_μB": 0.97, "highest_filled_orbital": {"eV": 4.77, "percent_on_the_guest": 99}, "lowest_empty_orbital": {"eV": 6.19, "percent_on_the_guest": 98}}, "-1": {"nearest_atoms_Å": {"O": [2.3, 2.3, 2.3, 2.3, 2.37, 2.37]}, "guest_off_its_site_Å": 0.04, "largest_move_of_a_host_atom_Å": 0.55, "the_cell's_moment_μB": 2, "moment_on_the_guest_μB": 1.24, "highest_filled_orbital": {"eV": 5.66, "percent_on_the_guest": 52}, "lowest_empty_orbital": {"eV": 6.44, "percent_on_the_guest": 96}}}}, "HSE06": {"moments_and_shares": "Hirshfeld's and Voronoi's, in our DFT code", "nearest_atoms_of_the_replaced_atom_Å": {"O": [1.92, 1.92, 1.92, 1.92, 1.92, 1.92]}, "by_charge": {"+1": {"nearest_atoms_Å": {"O": [2.17, 2.17, 2.17, 2.17, 2.18, 2.18]}, "guest_off_its_site_Å": 0.0, "largest_move_of_a_host_atom_Å": 0.28, "the_cell's_moment_μB": 0, "highest_filled_orbital": {"eV": -0.11, "percent_on_the_guest": 9}, "lowest_empty_orbital": {"eV": 4.81, "percent_on_the_guest": 95}}, "0": {"nearest_atoms_Å": {"O": [2.26, 2.26, 2.26, 2.26, 2.27, 2.27]}, "guest_off_its_site_Å": 0.01, "largest_move_of_a_host_atom_Å": 0.38, "the_cell's_moment_μB": 1, "moment_on_the_guest_μB": 0.99, "highest_filled_orbital": {"eV": 3.84, "percent_on_the_guest": 96}, "lowest_empty_orbital": {"eV": 7.55, "percent_on_the_guest": 17}}, "-1": {"nearest_atoms_Å": {"O": [2.28, 2.28, 2.29, 2.3, 2.35, 2.35]}, "guest_off_its_site_Å": 0.05, "largest_move_of_a_host_atom_Å": 0.53, "the_cell's_moment_μB": 2, "moment_on_the_guest_μB": 1.34, "highest_filled_orbital": {"eV": 6.32, "percent_on_the_guest": 28}, "lowest_empty_orbital": {"eV": 7.64, "percent_on_the_guest": 13}}}}, "DD-RSH-CAM": {"moments_and_shares": "Hirshfeld's and Voronoi's, in our DFT code", "nearest_atoms_of_the_replaced_atom_Å": {"O": [1.91, 1.91, 1.91, 1.91, 1.91, 1.91]}, "by_charge": {"+1": {"nearest_atoms_Å": {"O": [2.17, 2.17, 2.17, 2.17, 2.17, 2.17]}, "guest_off_its_site_Å": 0.0, "largest_move_of_a_host_atom_Å": 0.27, "the_cell's_moment_μB": 0, "highest_filled_orbital": {"eV": -0.13, "percent_on_the_guest": 7}, "lowest_empty_orbital": {"eV": 8.59, "percent_on_the_guest": 92}}, "0": {"nearest_atoms_Å": {"O": [2.26, 2.26, 2.26, 2.26, 2.27, 2.28]}, "guest_off_its_site_Å": 0.01, "largest_move_of_a_host_atom_Å": 0.39, "the_cell's_moment_μB": 1, "moment_on_the_guest_μB": 0.99, "highest_filled_orbital": {"eV": 2.53, "percent_on_the_guest": 94}, "lowest_empty_orbital": {"eV": 9.63, "percent_on_the_guest": 17}}, "-1": {"nearest_atoms_Å": {"O": [2.3, 2.3, 2.3, 2.3, 2.35, 2.37]}, "guest_off_its_site_Å": 0.07, "largest_move_of_a_host_atom_Å": 0.55, "the_cell's_moment_μB": 2, "moment_on_the_guest_μB": 1.37, "highest_filled_orbital": {"eV": 7.01, "percent_on_the_guest": 30}, "lowest_empty_orbital": {"eV": 9.69, "percent_on_the_guest": 15}}, "-2": {"nearest_atoms_Å": {"O": [2.33, 2.33, 2.34, 2.34, 2.42, 2.45]}, "guest_off_its_site_Å": 0.19, "largest_move_of_a_host_atom_Å": 0.72, "the_cell's_moment_μB": 3, "moment_on_the_guest_μB": 1.74, "highest_filled_orbital": {"eV": 6.89, "percent_on_the_guest": 36}, "lowest_empty_orbital": {"eV": 9.77, "percent_on_the_guest": 14}}}}}, "structure": {"host": {"relaxed_in": "r²SCAN", "relaxed_by": "our DFT code", "origin_choice": 2, "cell": {"a": 8.085}, "sites": [["Mg", "8a", 0.125, 0.125, 0.125], ["Al", "16d", 0.5, 0.5, 0.5], ["O", "32e", 0.2636, 0.2636, 0.2636]], "starting_structure": "a measured one from the Crystallography Open Database"}, "defect_in_r²SCAN": {"supercell_vectors_Å": [[-8.085, -4.042, 4.042], [-4.042, 4.042, 8.085], [-4.042, 8.085, -4.042]], "the_16_nearest_atoms_from_the_guest_by_charge_Å": {"+1": [["O", -0.2, -0.2, -2.17], ["O", 0.2, 0.2, 2.17], ["O", 2.17, 0.2, 0.2], ["O", -2.17, -0.2, -0.2], ["O", 0.2, 2.18, 0.2], ["O", -0.2, -2.18, -0.2], ["Al", 2.12, 0.07, 2.12], ["Al", -2.13, -0.06, -2.13], ["Al", -0.06, -2.13, -2.14], ["Al", -2.14, -2.13, -0.06], ["Al", 0.06, 2.13, 2.14], ["Al", 2.14, 2.13, 0.06], ["O", 1.96, 1.97, 1.96], ["O", -1.97, -1.97, -1.97], ["Mg", 1.03, -3.09, 1.03], ["Mg", -1.03, 3.09, -1.03]], "0": [["O", 2.25, 0.24, 0.23], ["O", -0.23, -0.23, -2.25], ["O", 0.23, 0.24, 2.25], ["O", -2.25, -0.23, -0.23], ["O", -0.24, -2.26, -0.24], ["O", 0.23, 2.27, 0.23], ["Al", 2.12, 0.09, 2.12], ["Al", -2.12, -0.07, -2.12], ["Al", -0.08, -2.12, -2.14], ["Al", -2.14, -2.12, -0.08], ["Al", 0.07, 2.14, 2.14], ["Al", 2.14, 2.14, 0.07], ["Mg", 3.07, -1.02, -1.01], ["Mg", -1.01, -1.02, 3.08], ["Mg", 1.02, -3.08, 1.02], ["Mg", 1.0, 1.03, -3.08]], "-1": [["O", -0.24, -0.24, -2.27], ["O", 0.23, 0.32, 2.26], ["O", -2.27, -0.24, -0.24], ["O", 2.27, 0.32, 0.23], ["O", -0.34, -2.32, -0.34], ["O", 0.28, 2.34, 0.28], ["Al", 2.11, 0.11, 2.11], ["Al", -2.12, -0.04, -2.12], ["Al", -0.12, -2.11, -2.17], ["Al", -2.17, -2.11, -0.12], ["Al", 0.09, 2.18, 2.14], ["Al", 2.14, 2.18, 0.1], ["Mg", 0.98, -2.93, 0.98], ["Mg", 3.03, -0.99, -0.98], ["Mg", -0.98, -0.99, 3.03], ["Mg", -1.0, 3.05, -1.0]]}}}, "notes": {"on all the methods": ["Charges from +1 to −3 were calculated, in a supercell of 84 atoms whose images lie 9.9 Å apart. There, at one mean-value k-point, away from Γ, VASP relaxed 36 defect structures with PBEsol, and then, with r²SCAN, the best at each charge that the defect held. A relaxation stops, often at its first step in the second functional, once it is predicted to gain under 4 meV more in the first or 8 meV in the second (16 after its first step), and that gain is counted. One that runs out of steps may have up to 50 meV left. The size correction (after Kumagai and Oba) uses a static permittivity of 8.0. Of the structures in PBEsol, 12 began from random distortions, at charges of +1, 0 and −1. Where PBEsol left other forms near the best there, the lowest few were relaxed in r²SCAN too. Last, two in PBEsol began from the best structure of a nearby charge. That stage found no clearly lower state that is counted.", "Only the nearest neighbours are listed, so longer bonds may be left out.", "Every value leaves out spin–orbit coupling, which in r²SCAN hardly changes the host's gap.", "The host was relaxed with its symmetry kept. On a coarser k-mesh that both codes took, VASP's gap with the supercell's PAW files differs from our DFT code's in HSE06 by −0.018 eV (−0.3%), and in DD-RSH-CAM by −0.079 eV (−0.9%). The conduction-band bottom is set by our DFT code's gap, so depths below it from VASP's cells would change by as much against VASP's own.", "DD-RSH-CAM's share of exact exchange comes from the electronic permittivity in r²SCAN, and wasn't made self-consistent. Fitted to the screening in the random-phase approximation on r²SCAN's bands, its inverse range is 1.50 Å⁻¹.", "The search can still miss a lower structure. In 91 settled defects of a random sample, twelve further random starting structures at each charge that they held lowered the least energy at some Fermi level by over 0.1 eV in 11, in r²SCAN's first supercell. The median of those falls was 0.4 eV (17% of the gap), and the largest 1.9 eV. Counting unstable charges too, 27 of 424 states fell by over 0.1 eV. This record's values include no such further random structures.", "To scale any error here, 0.1 eV is 1.4% of this crystal's gap in HSE06. The tests and other runs of ours that the methods' notes cite mostly used earlier builds of the programs."], "on r²SCAN": ["Aligned by the mean electrostatic potential, HSE06's valence-band top lies 0.86 eV below r²SCAN's, and its conduction-band bottom 0.11 eV above r²SCAN's, whose gap is 6.20 eV with the supercell's settings. Unless it is said below, a deep level stays put while those edges move, so its depth changes by that edge's shift.", "With r²SCAN, VASP also relaxed the states that are stable or nearly so in a larger supercell, of 182 atoms whose images lie 12.8 Å apart, and corrected them likewise. That changed their energies by −0.20 eV at +1, −0.22 eV at 0 and −0.32 eV at −1. The results include those changes, while the structures and the relaxation that follows a capture are the first cell's. Any other charge takes the change of the nearest one that was repeated. Counting from the valence-band top, the first cell alone gave (+1/0) at 4.21 eV. A still larger cell might move (0/−1) and the formation energy by up to as much again, either way.", "At a charge of +1, it has 6 O at 2.19 Å, where Al had 6 O at 1.92 Å. At a charge of 0, with one unpaired electron and 95% of the atoms' spin on one Ce, it has 6 O at 2.28 Å, where Al had 6 O at 1.92 Å. At a charge of −1, with two unpaired electrons and 85% of the atoms' spin on one Ce, it has 6 O at 2.30 to 2.37 Å, where Al had 6 O at 1.92 Å.", "Of that relaxation, 0.46 eV is the correction for the cell's size, mostly for the ions' polarisation beyond it. The motion and its forces are only those within the cell. By the forces that set off that motion, the phonons' mean energy is 77 meV, and so the Huang–Rhys factor is 16. That makes the band 0.72 eV wide at half its height in the cold, and 0.76 eV at 300 K. The two states' parabolas cross 1.8 eV up, which is the classical barrier to capture without light. Any error in HSE06's gap passes into these energies. Stiff modes rule the phonons' mean energy, so the Huang–Rhys factor is a lower bound. This isn't the light of a transition within Ce's own d or f shells, which wasn't calculated. The hole is taken from its band's edge, though by this method it first traps itself in this crystal, by 0.67 eV, which would lower the zero-phonon line by as much. In our tests of an earlier version of this method in GaN, emission peaks were 0.15 to 0.9 eV too low, or 4 to 26% of its gap.", "Where Ce has a partly filled d or f shell, its levels are less sure, since r²SCAN misplaces such a shell. Spin–orbit coupling is left out, though it is strong in the f shell of Ce.", "With the Fermi level at the valence-band top, the formation energy is 25.93 eV at a charge of −3. By these runs that charge is never stable, and in a larger cell the defect may not keep it.", "The supercell's shape and volume were held, and the strain around this Ce reaches its images, so the formation energies may be too high or too low.", "At a charge of −2, where it isn't stable, the last carriers may be the band's own, which only so small a cell holds near the defect. The level (0/−1) lies inside r²SCAN's own conduction band, and would leave the gap if it moved with that edge to HSE06's. The level (0/−1) lies so near the conduction-band bottom that the charge −1 may not be stable. HSE06 often makes so wide a gap too narrow, by a few tenths of an eV or, in the widest, by over 2 eV, so levels may lie further from one edge or both than is given, and one just inside the true gap may be missed. The edges' error also passes into the formation energies of charged states, and of those with a shallow or localised carrier.", "The formation energies count from the elements at 0 K, and not from a real growth, since a compound that limits that is held out so that predictions can be checked on it. So they don't tell how readily the defect forms, and may be below zero."], "on HSE06": ["Our DFT code then relaxed the perfect cell and six of the defect's structures in HSE06, on the same lattice. The perfect cell's atoms hardly moved. The valence-band top and the gap of 7.18 eV are HSE06's by our DFT code for the crystal's own cell, whose atoms were relaxed likewise, but on a k-mesh and with its symmetry kept. That hardly changed the gap.", "At each structure's end our DFT code searched for a lower electronic state, with the net spin free. The atoms were held in that search, so it can miss a state that is lower only once they have moved. For the states that count it found none more than 0.03 eV lower.", "With r²SCAN, VASP also relaxed the states that are stable or nearly so in a larger supercell, of 182 atoms whose images lie 12.8 Å apart, and corrected them likewise. That changed their energies by −0.20 eV at +1, −0.22 eV at 0 and −0.32 eV at −1. HSE06 wasn't run in that cell, and its energies at those charges are given the same changes. A still larger cell might move a level by up to as much again, either way. Any other charge takes the change of the nearest one that was repeated.", "As the Fermi level rises through the gap, the defect's charge goes from +1 to 0, then −1. (+1/0) lies 3.83 eV above the valence-band top and 3.35 eV below the conduction-band bottom. (0/−1) lies 7.09 eV above the valence-band top and 0.09 eV below the conduction-band bottom.", "At a charge of +1, it has 6 O at 2.17 Å, where Al had 6 O at 1.92 Å. At a charge of 0, with one unpaired electron and 96% of the atoms' spin on one Ce, it has 6 O at 2.26 Å, where Al had 6 O at 1.92 Å. At a charge of −1, with two unpaired electrons and 67% of the atoms' spin on one Ce, it has 6 O at 2.28 to 2.35 Å, where Al had 6 O at 1.92 Å.", "The defect's own relaxation in HSE06 gained 0.03 eV at +1, 0.02 eV at 0, 0.01 eV at −1, 0.01 eV at −2 and 0.02 eV at −3.", "At a charge of 0 the defect can capture a hole from the valence-band top, which frees 3.83 eV. The atoms then move, by 1.2 amu^½ Å in mass-weighted distance, and give 1.23 eV to phonons, so the emission peaks at 2.60 eV. Of that relaxation, 0.46 eV is the correction for the cell's size, mostly for the ions' polarisation beyond it. The motion and its forces are only those within the cell. By the forces that set off that motion, the phonons' mean energy is 79 meV, and so the Huang–Rhys factor is 15. That makes the band 0.74 eV wide at half its height in the cold, and 0.77 eV at 300 K. The two states' parabolas cross 1.4 eV up, which is the classical barrier to capture without light. Any error in HSE06's gap passes into these energies. Stiff modes rule the phonons' mean energy, so the Huang–Rhys factor is a lower bound. This isn't the light of a transition within Ce's own d or f shells, which wasn't calculated. This hybrid's light, as it's calculated here, wasn't checked against measurement.", "Where Ce has a partly filled d or f shell, its levels are less sure, since its starting structures and spins come from semilocal functionals, and a hybrid too can misplace such a shell. Spin–orbit coupling is left out, though it is strong in the f shell of Ce.", "The level (0/−1) lies so near the conduction-band bottom that the charge −1 may not be stable. HSE06 often makes so wide a gap too narrow, by a few tenths of an eV or, in the widest, by over 2 eV, so levels may lie further from one edge or both than is given, and one just inside the true gap may be missed."], "on DD-RSH-CAM": ["Our DFT code then relaxed the perfect cell and seven of the defect's structures in DD-RSH-CAM, on the same lattice. The perfect cell's atoms moved by up to 0.01 Å, which gained 0.05 eV, and the defect's structures were given the same moves beforehand. The valence-band top and the gap of 9.24 eV are DD-RSH-CAM's by our DFT code for the crystal's own cell, whose atoms were relaxed likewise, but on a k-mesh and with its symmetry kept. That narrowed the gap by 0.02 eV. DD-RSH-CAM's share of exact exchange falls from 100% at short range to 34% at long range, which is the inverse of the crystal's electronic permittivity, and is half way between at 0.3 Å.", "At each structure's end our DFT code searched for a lower electronic state, with the net spin free. The atoms were held in that search, so it can miss a state that is lower only once they have moved. At a charge of −2 that search, which begins afresh, ended 0.07 eV higher, so it says little of the state that counts. At a charge of −3 that search, which begins afresh, ended 0.14 eV higher, so it says little of the state that counts.", "With r²SCAN, VASP also relaxed the states that are stable or nearly so in a larger supercell, of 182 atoms whose images lie 12.8 Å apart, and corrected them likewise. That changed their energies by −0.20 eV at +1, −0.22 eV at 0 and −0.32 eV at −1. DD-RSH-CAM wasn't run in that cell, and its energies at those charges are given the same changes. A still larger cell might move a level by up to as much again, either way. Any other charge takes the change of the nearest one that was repeated.", "As the Fermi level rises through the gap, the defect's charge goes from +1 to 0, then −1, then −2. (+1/0) lies 5.20 eV above the valence-band top and 4.04 eV below the conduction-band bottom. (0/−1) lies 8.52 eV above the valence-band top and 0.72 eV below the conduction-band bottom. (−1/−2) lies 9.03 eV above the valence-band top and 0.21 eV below the conduction-band bottom.", "That puts (+1/0) 3.00 eV and (0/−1) 0.02 eV below HSE06's conduction-band bottom.", "At a charge of +1, it has 6 O at 2.17 Å, where Al had 6 O at 1.91 Å. At a charge of 0, with one unpaired electron and 97% of the atoms' spin on one Ce, it has 6 O at 2.27 Å, where Al had 6 O at 1.91 Å. At a charge of −1, with two unpaired electrons and 69% of the atoms' spin on one Ce, it has 6 O at 2.30 to 2.37 Å, where Al had 6 O at 1.91 Å. At a charge of −2, with three unpaired electrons and 58% of the atoms' spin on one Ce, it has 6 O at 2.33 to 2.45 Å, where Al had 6 O at 1.91 Å, and 3 O atoms have moved 0.6 to 0.7 Å away from the defect's site.", "The defect's own relaxation in DD-RSH-CAM gained 0.05 eV at +1, 0.02 eV at 0, 0.03 eV at −1, 0.02 eV at −2 and 0.04 eV at −3.", "At a charge of 0 the defect can capture a hole from the valence-band top, which frees 5.20 eV. The atoms then move, by 1.4 amu^½ Å in mass-weighted distance, and give 1.41 eV to phonons, so the emission peaks at 3.79 eV. Of that relaxation, 0.48 eV is the correction for the cell's size, mostly for the ions' polarisation beyond it. The motion and its forces are only those within the cell. By the forces that set off that motion, the phonons' mean energy is 81 meV, and so the Huang–Rhys factor is 17. That makes the band 0.79 eV wide at half its height in the cold, and 0.83 eV at 300 K. The two states' parabolas cross 2.6 eV up, which is the classical barrier to capture without light. Any error in DD-RSH-CAM's gap passes into these energies. Stiff modes rule the phonons' mean energy, so the Huang–Rhys factor is a lower bound. This isn't the light of a transition within Ce's own d or f shells, which wasn't calculated. This hybrid's light, as it's calculated here, wasn't checked against measurement.", "Where Ce has a partly filled d or f shell, its levels are less sure, since its starting structures and spins come from semilocal functionals, and a hybrid too can misplace such a shell. Spin–orbit coupling is left out, though it is strong in the f shell of Ce. That near the conduction-band bottom, and at so high a charge, (−1/−2) may not lie in the gap at all, given the error of the correction for the cell's size.", "In our tests on oxides of Zn, Cd or main-group metals, DD-RSH-CAM's gap was usually wider than the measured one, in nine of them by 0.7 eV on average. So this gap may be too wide, and levels may lie nearer one edge or both than is given."]}, "run_times": ["HSE06 single point, with a search for lower states, in our DFT code, 2 runs (84 atoms): 163 to 179 s each on 8 vCPUs (AMD EPYC, Intel Xeon).", "HSE06 relaxation, with a search for lower states, in our DFT code, 7 runs (84 atoms): 75 to 2,429 s each on 8 vCPUs (AMD EPYC, Intel Xeon).", "HSE06 band edges of the host in our DFT code (14 atoms): 12 s on 16 vCPUs (AMD EPYC).", "HSE06 relaxation of the host's own cell in our DFT code (14 atoms): 20 s on 8 vCPUs (AMD EPYC).", "HSE06 band edges of the host in our DFT code (14 atoms): 80 s on 8 vCPUs (Intel Xeon).", "DD-RSH-CAM single point, with a search for lower states, in our DFT code, 2 runs (84 atoms): 310 to 335 s each on 8 vCPUs (AMD EPYC, Intel Xeon).", "DD-RSH-CAM relaxation, with a search for lower states, in our DFT code, 8 runs (84 atoms): 305 to 12,732 s each on 8 vCPUs (AMD EPYC, Intel Xeon).", "DD-RSH-CAM band edges of the host in our DFT code (14 atoms): 18 s on 16 vCPUs (AMD EPYC).", "DD-RSH-CAM relaxation of the host's own cell in our DFT code (14 atoms): 108 s on 8 vCPUs (Intel Xeon).", "DD-RSH-CAM band edges of the host in our DFT code (14 atoms): 52 s on 8 vCPUs (AMD EPYC).", "HSE06 single point of a reference in our DFT code, 2 runs (1 atoms): 11 to 25 s each on 8 vCPUs (AMD EPYC).", "r²SCAN single point, with a search for lower states, in our DFT code, 4 runs (84 atoms): 34 to 105 s each on 8 vCPUs (AMD EPYC, Intel Xeon).", "r²SCAN single point of a reference in our DFT code, 2 runs (1 atoms): 3 s each on 8 vCPUs (AMD EPYC).", "G₀W₀ of the host in our DFT code (14 atoms): 7 s on 16 vCPUs (AMD EPYC).", "G₀W₀ of a doped supercell in our DFT code (84 atoms): 37 s on 16 vCPUs (AMD EPYC)."]}